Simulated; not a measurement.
{"formula": "Cu2CoF8", "space_group": "P-1", "property": "Bader charges", "method": {"name": "r²SCAN+U+rVV10 (U = 3 eV on Cu and 2.3 eV on Co), with Bader's analysis of the density", "program": "our DFT code", "known_error": "In our tests on over 100 crystals, our DFT code's and VASP's mean charges of an element differed by 0.01 e in the median, and by about 0.3 e at most, in perchlorates, where our DFT code's match a calculation with all the electrons."}, "notes": ["A Bader charge is not an oxidation state: in a salt it's usually smaller, and in an alloy it also counts how the atoms share the space.", "Our own script averages the atoms' charges, and gives any maximum of the density on a bond between two like atoms of a non-metal or metalloid to those atoms.", "The remaining notes are on the crystal's structure and ground state.", "In our tests on five chlorides and bromides, the gap in r²SCAN with a U was up to 1.5 eV too narrow. We have tested no fluoride, whose gap may be several eV too narrow.", "r²SCAN+U+rVV10 can choose the wrong magnetic order, or give one to a crystal that really has none.", "Where Cu is beyond divalent, the gap and the moments can be false: r²SCAN with a U gave both to LaCuO₃, whose films are paramagnetic metals (Wang et al., arXiv:2504.07369, 2025).", "With a U, an order of the d orbitals can distort a crystal far more than it really does."], "values": {"mean_charges_e": {"Cu": 1.62, "Co": 2.01, "F": -0.66}, "mean_basin_volumes_Å3": {"Cu": 7.9, "Co": 7.4, "F": 13.2}}, "structure": {"cell": {"a": 4.779, "b": 5.129, "c": 5.431, "alpha": 88.77, "beta": 76.53, "gamma": 84.52}, "sites": [["Cu", "2i", 0.4785, 0.2718, 0.3606], ["Co", "1a", 0, 0, 0], ["F", "2i", 0.2214, 0.1425, 0.1885], ["F", "2i", 0.2467, 0.6782, 0.9608], ["F", "2i", 0.2719, 0.605, 0.4573], ["F", "2i", 0.2866, 0.0774, 0.6806]], "relaxed_in": "r²SCAN+U+rVV10 (U = 3 eV on Cu and 2.3 eV on Co)", "starting_structure": "a calculated one from the Alexandria database"}, "ground_state": {"method": "r²SCAN+U+rVV10", "program": "our DFT code", "energy_above_hull_meV_per_atom": 84, "magnetic_order": "antiferromagnetic"}, "notes_on_the_results": {"notes": ["The remaining notes are on the crystal's structure and ground state.", "The crystal's relaxation began in space group C2/m with 11 atoms in the primitive cell, and didn't keep that symmetry."]}, "run_times": {"this_property": ["Our DFT code, r²SCAN+U+rVV10 single point with Bader charges (22 atoms, 150 k-points, spin-polarised): 62 s on 16 vCPUs (AMD EPYC)."]}}